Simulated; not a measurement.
{"title": "On bare rutile SnO₂(110), one Sn atom takes 4 OiPr", "sort": "removal by an acid", "process": "A model of a step in thermal atomic layer etching. Materials and reagents are varied systematically, so this pair needn't be a known or workable etch.", "surface": "bare rutile SnO₂(110). The reacting atom is one of the top Sn atoms, chosen for its low coordination. It starts with 5 O as neighbours.", "notation": "Each energy is that of its equation's right side less the left, so it's negative where energy is released. What isn't in square brackets is a gas. OiPr is isopropoxide.", "series": [{"series": "On oxides, a metal atom takes 4 OiPr", "what_changes": "the surface", "here": "bare rutile SnO₂(110)"}, {"series": "On the (110) face of a rutile dioxide, a metal atom takes 4 OiPr", "what_changes": "the compound", "here": "SnO₂"}, {"series": "On bare rutile SnO₂(110), one Sn atom takes 4 of an anionic ligand", "what_changes": "the ligand", "here": "OiPr"}, {"series": "On bare rutile SnO₂(110), one Sn atom takes one OiPr after another", "what_changes": "their number", "here": 4}, {"series": "On oxides, a metal atom takes as many OiPr as its valence", "what_changes": "the surface", "here": "bare rutile SnO₂(110)"}], "method": {"slab": "The slab was cut from the bulk crystal, with 4 trilayers, of which the lowest 2 are held. Its back is bare and relaxed. For this record DFT relaxed all but the 72 held atoms of the slab's 144 (Sn₄₈O₉₆), in a periodic cell of 11.71 by 11.71 Å at 70° (1.29 nm²) that is 32.5 Å high.", "dft": "Plane-wave PAW DFT in our DFT code, with a cutoff of 570 eV (around which the plane waves fade out), the Γ point alone, Gaussian smearing of 0.02 eV and a dipole correction. Each gas is one molecule in a box, at the same cutoff. Structures were converged on r²SCAN+rVV10's own forces, to 0.03 eV/Å unless a doubt says otherwise, by our optimiser, in which a learned potential only chooses the next point. Each energy is then a single point with a search for lower electronic states, magnetic ones included. The values in HSE06-D3(BJ), rev-vdW-DF2, RPBE and ωB97M-V are such single points on r²SCAN+rVV10's structures, and not those methods' own minima or saddles. RPBE has no dispersion term, so can put a state that dispersion binds, as it does a large adsorbed molecule, far too high.", "search": "Each changed surface was searched with the potential PET-MAD-S 1.6, learned from r²SCAN without spin, with D3(BJ) added, in 528 to 768 relaxations from random starts, short hot dynamics, ligands placed anew, hops of anions and hops of protons. Only forms in which every ligand is whole and bonded to the reacting atom, and no other metal atom has moved by over 1.6 Å, were counted. Those counts include a deeper search, from new starts and with more moves of anions, for the surface with 3 OiPr on its Sn atom and 3 H on its O atoms, the surface with 4 OiPr on its Sn atom and 4 H on its O atoms and the surface without its Sn atom and with 4 H in its place. More starts were then made from these states' forms and their relatives' (with other ligands, or more or fewer, on this slab or a like one), and most were first relaxed and ranked with a second learned potential. Such a start led DFT to the given form of [the surface with 3 OiPr on its Sn atom and 3 H on its O atoms] and [the surface with 4 OiPr on its Sn atom and 4 H on its O atoms]. This record's counts and times leave out that ranking, and the starts that weren't kept. Molecules' shapes and spins were searched with the learned potential OrbMol-v2. DFT relaxed the lowest one or few of each, and its own lowest is given. A lower form may exist.", "crystal": "The bulk crystal is SnO₂ in the space group P4_2/mnm, relaxed in r²SCAN+rVV10, with a 4×4×6 mesh of k-points."}, "known_errors": ["This sort missed our check against whether acetylacetone etches oxide powders continuously, a little or not at all, which tests only an order. Over 9 cases, the energy of an atom's whole removal from one flat face in r²SCAN+rVV10 put 7 of 20 like pairs (35%) in the measured order, where the mark was 75% and chance gives 50%. So these energies alone don't tell which oxides an acid etches. No other acid was tested. Split afterwards, 4 of 6 pairs of one valence were right, but only 3 of the other 14. The likely reason is that these energies lack the entropy of the gas that is used up, and so favour a metal that takes more ligands.", "A search with twice the effort and another seed led DFT to a form of one of the changed surfaces over 0.1 eV lower in 11 of 46 repeated cases (by up to 1.33 eV). Those repeats were made without any deeper search. On halides, slabs with 1.5 to 2.1 times the atoms changed 12 cases' energies by 0.076 eV on average (2.1% of their mean size), and by at most 0.22. VASP, on the same structures and where it found the same total moments, changed 26 cases' energies by 0.035 eV on average (1.3% of their mean size), and by at most 0.18. A finer k-mesh changed 24 cases' energies by 0.007 eV on average (0.2% of their mean size), and by at most 0.08.", "With two or more ligands on the atom, one search alone can miss a far lower form. ", "Molecules and crystals passed our check of the changes between like cases, against measured or tabulated enthalpies, which include the vibrations that these energies lack. r²SCAN+rVV10's mean errors, with their shares of the enthalpies' mean size, were 0.17 eV (5%) for 19 sublimations of halides, 0.10 eV (9%) for 13 gaseous dimers and adducts, 0.31 eV (33%) for 9 gas reactions that each exchange two to four F for Cl (half of it from InF₃ alone) and 0.33 eV (35%) for 4 reactions that form gaseous acetylacetonates. In the first two groups its values mostly lie above the enthalpies. On r²SCAN+rVV10's structures the four shares were 4, 8, 50 and 52% in HSE06-D3(BJ); 11, 10, 39 and 46% in rev-vdW-DF2; 43, 42, 41 and 53% in RPBE; 4, 5, 35 and 24% in ωB97M-V.", "Energies are electronic ones, extrapolated to no smearing, with no zero-point, thermal or entropy terms and no spin–orbit coupling. They hold for this slab and coverage, and the slab's size wasn't varied for this case.", "These are differences between minima. No barrier was calculated, nor any decomposition of the ligands, and each gas is the one written molecule, though some would condense or form larger ones."], "doubts": ["Binding on this face changes with the number of layers. On the bare slab, split water is bound about 0.1 eV (6%) more weakly than with five or six.", "Some of these results are doubtful; see the notes after them."], "values": [{"quantity": "energy to take up the last ligand from its acid", "definition": "[the surface with 3 OiPr on its Sn atom and 3 H on its O atoms] + iPrOH → [the surface with 4 OiPr on its Sn atom and 4 H on its O atoms]", "eV": {"r²SCAN+rVV10": -0.19, "HSE06-D3(BJ)": -0.05, "rev-vdW-DF2": -0.09, "RPBE": 1.06, "ωB97M-V": -0.14}, "agreement": "The 4 methods with dispersion agree on the sign, and span 0.14 eV, or 74% of r²SCAN+rVV10's value. RPBE, without dispersion, has the opposite sign to r²SCAN+rVV10."}, {"quantity": "energy for the atom to leave with its ligands", "definition": "[the surface with 4 OiPr on its Sn atom and 4 H on its O atoms] → [the surface without its Sn atom and with 4 H in its place] + Sn(OiPr)₄", "eV": {"r²SCAN+rVV10": 3.92, "HSE06-D3(BJ)": 3.84, "rev-vdW-DF2": 3.14, "RPBE": -0.16, "ωB97M-V": 4.1}, "agreement": "The 4 methods with dispersion agree on the sign, and span 0.96 eV, or 24% of r²SCAN+rVV10's value. RPBE, without dispersion, has the opposite sign to r²SCAN+rVV10."}, {"quantity": "energy of the whole removal from this site", "definition": "[the starting surface] + 4 iPrOH → [the surface without its Sn atom and with 4 H in its place] + Sn(OiPr)₄", "eV": {"r²SCAN+rVV10": -0.63, "HSE06-D3(BJ)": -0.36, "rev-vdW-DF2": -0.55, "RPBE": 0.0, "ωB97M-V": -0.63}, "agreement": "The 4 methods with dispersion agree on the sign, and span 0.27 eV, or 43% of r²SCAN+rVV10's value."}, {"quantity": "energy of the whole removal from the bulk crystal", "definition": "[one Sn atom's share of the bulk crystal] + 4 iPrOH → Sn(OiPr)₄ + 2 H₂O", "eV": {"r²SCAN+rVV10": 1.88, "HSE06-D3(BJ)": 1.91, "rev-vdW-DF2": 1.48, "RPBE": 1.17, "ωB97M-V": 1.89}, "agreement": "The 4 methods with dispersion agree on the sign, and span 0.43 eV, or 23% of r²SCAN+rVV10's value. RPBE, without dispersion, has the same sign as r²SCAN+rVV10."}], "notes": ["In the search for the surface with 3 OiPr on its Sn atom and 3 H on its O atoms, the learned potential met a form 2.20 eV below the given one, in which a ligand broke up or bonded to another atom than a metal's, and which DFT didn't calculate. That form was passed over, so the state may be metastable.", "With 3 OiPr, the Sn atom has moved 5.7 Å from its site, and is already partly removed.", "In the search for the surface with 4 OiPr on its Sn atom and 4 H on its O atoms, the learned potential met a form 1.52 eV below the given one, in which a ligand broke up or bonded to another atom than a metal's, and which DFT didn't calculate. That form was passed over, so the state may be metastable.", "With 4 OiPr, the Sn atom has moved 6.2 Å from its site, and is already partly removed."], "states": {"about": "All of these are r²SCAN+rVV10's, unless a key names another method. An atom's number is its place in the cell, and a bonded neighbour is any atom within about 1.3 times the sum of the covalent radii. A slab's gap and edges are those of the whole thin slab at its k-points, surface states and underside included, so they aren't the material's own. Where a molecule has no bound empty level, its LUMO is a state of its box. The dipole is the whole cell's, and is positive where its positive end is on top. Numbers differ from state to state. Positions are those of the reacting atom, its ligands and their bonded neighbours, or of the atoms around a vacancy, with the vacuum along +z.", "each": [{"state": "the starting surface", "formula": "Sn₄₈O₉₆", "bonded_neighbours_Å": {"Sn116": "O104 1.98, O127 2.05, O128 2.05, O134 2.05, O133 2.05"}, "bonds_that_tie_it_to_the_surface_Å": {"Sn116": [1.98, 2.05, 2.05, 2.05, 2.05]}, "bader_charges_e": {"Sn116": 2.53}, "gap_eV": {"r²SCAN+rVV10": 1.44, "HSE06-D3(BJ)": 2.43}, "band_edges_from_the_vacuum_eV": {"r²SCAN+rVV10": {"highest_filled": -7.84, "lowest_empty": -6.4}, "HSE06-D3(BJ)": {"highest_filled": -8.65, "lowest_empty": -6.22}}, "dipole_e_Å": -0.02}, {"state": "the surface with 3 OiPr on its Sn atom and 3 H on its O atoms", "formula": "Sn₄₈C₉H₂₄O₉₉", "other_starts_relaxed_by_dft_lie_higher_by_eV": [1.0, 1.04, 1.07, 1.1], "bonded_neighbours_Å": {"Sn116": "O159 1.95, O148 2.09, O170 2.10, O141 2.12, O140 2.15, O131 2.17", "H145": "O143 0.97", "H146": "O133 0.97", "H147": "O104 0.98"}, "bonds_that_tie_it_to_the_surface_Å": {"Sn116": [2.12, 2.15, 2.17]}, "ligands'_bonds_to_metal_atoms_Å": ["OiPr: O148–Sn116 2.09, O148–Sn119 2.12", "OiPr: O159–Sn116 1.95", "OiPr: O170–Sn116 2.10, O170–Sn120 2.10"], "rise_from_its_starting_place_Å": 2.36, "bader_charges_e": {"Sn116": 2.54, "O148": -1.21, "O159": -1.16, "O170": -1.21, "sum over the ligands": -1.81}, "gap_eV": {"r²SCAN+rVV10": 1.39, "HSE06-D3(BJ)": 2.4}, "dipole_e_Å": 0.92}, {"state": "the surface with 4 OiPr on its Sn atom and 4 H on its O atoms", "formula": "Sn₄₈C₁₂H₃₂O₁₀₀", "other_starts_relaxed_by_dft_lie_higher_by_eV": [0.23, 0.36, 0.38, 0.83, 0.87, 0.95], "bonded_neighbours_Å": {"Sn116": "O160 1.98, O182 2.03, O141 2.06, O171 2.06, O149 2.24", "H145": "O143 0.97", "H146": "O133 0.97", "H147": "O104 0.98", "H148": "O140 1.03"}, "bonds_that_tie_it_to_the_surface_Å": {"Sn116": [2.06]}, "ligands'_bonds_to_metal_atoms_Å": ["OiPr: O149–Sn116 2.24, O149–Sn119 2.17", "OiPr: O160–Sn116 1.98", "OiPr: O171–Sn116 2.06, O171–Sn120 2.15", "OiPr: O182–Sn116 2.03"], "rise_from_its_starting_place_Å": 2.89, "bader_charges_e": {"Sn116": 2.49, "O149": -1.18, "O160": -1.18, "O171": -1.19, "O182": -1.16, "sum over the ligands": -2.41}, "gap_eV": {"r²SCAN+rVV10": 1.41, "HSE06-D3(BJ)": 2.4}, "band_edges_from_the_vacuum_eV": {"r²SCAN+rVV10": {"highest_filled": -6.21, "lowest_empty": -4.8}, "HSE06-D3(BJ)": {"highest_filled": -7.02, "lowest_empty": -4.62}}, "dipole_e_Å": 1.05}, {"state": "iPrOH", "formula": "C₃H₈O", "bonded_neighbours_Å": {"H1": "O2 0.96"}, "bader_charges_e": {"H1": 0.55, "O2": -1.11}}, {"state": "the surface without its Sn atom and with 4 H in its place", "formula": "Sn₄₇H₄O₉₆", "other_starts_relaxed_by_dft_lie_higher_by_eV": [0.1, 0.11, 0.22], "bonded_neighbours_Å": {"H144": "O143 0.96", "H145": "O104 0.98", "H146": "O126 0.97", "H147": "O139 0.97", "O104": "H145 0.98, Sn86 2.09, Sn85 2.10", "O133": "Sn116 1.96, Sn121 1.98", "O132": "Sn115 1.95, Sn120 2.00", "O126": "H146 0.97, Sn115 2.05, Sn123 2.11", "O127": "Sn116 1.94, Sn124 1.98"}, "gap_eV": {"r²SCAN+rVV10": 1.37, "HSE06-D3(BJ)": 2.39}, "dipole_e_Å": 0.41}, {"state": "Sn(OiPr)₄", "formula": "SnC₁₂H₂₈O₄", "other_starts_relaxed_by_dft_lie_higher_by_eV": [0.05], "bonded_neighbours_Å": {"Sn1": "O24 1.96, O13 1.96, O35 1.96, O2 1.96"}, "bader_charges_e": {"Sn1": 2.42, "O2": -1.17, "O13": -1.17, "O24": -1.17, "O35": -1.17}, "homo_lumo_gap_eV": {"r²SCAN+rVV10": 4.63, "HSE06-D3(BJ)": 5.8}}, {"state": "H₂O", "formula": "H₂O", "bonded_neighbours_Å": {"H1": "O2 0.96"}, "bader_charges_e": {"H1": 0.57, "O2": -1.14}}]}, "notes_on_the_results": {"doubts": ["In the surface with 4 OiPr on its Sn atom and 4 H on its O atoms the ligands come within 2.8 Å of their periodic images, so its energy is that of a crowded layer."]}, "run_times": ["r²SCAN+rVV10 relaxation in our DFT code, with the learned potential PET-MAD choosing the steps, 21 runs (144 to 192 atoms): 51 to 259 s each on 16 vCPUs (AMD EPYC, AMD EPYC 9755, AMD EPYC 9R45, Intel Xeon, Intel Xeon 6975P-C).", "r²SCAN+rVV10 single point in our DFT code, with a search for lower electronic states, 21 runs (144 to 192 atoms): 75 to 456 s each on 16 vCPUs (AMD EPYC, AMD EPYC 9755, Intel Xeon, Intel Xeon 6975P-C).", "search for low forms with the learned potential PET-MAD and D3(BJ), 11 runs (147 to 192 atoms): 1,880 to 12,539 s each on 16 vCPUs (AMD EPYC, Intel Xeon).", "search for low forms with the learned potential PET-MAD and D3(BJ) (144 atoms): 1,638 s on 32 vCPUs (Intel Xeon).", "rev-vdW-DF2 single point in our DFT code, with a search for lower electronic states, 5 runs (144 to 192 atoms): 55 to 243 s each on 16 vCPUs (AMD EPYC, AMD EPYC 9755, Intel Xeon Platinum 8488C).", "RPBE single point in our DFT code, with a search for lower electronic states, 5 runs (144 to 192 atoms): 52 to 121 s each on 16 vCPUs (AMD EPYC, AMD EPYC 9755, Intel Xeon).", "HSE06-D3(BJ) single point in our DFT code, with a search for lower electronic states, 2 runs (144 to 147 atoms): 14 to 17 s each on one H200.", "ωB97M-V single point in our DFT code, with a search for lower electronic states (144 atoms): 31 s on one H200.", "HSE06-D3(BJ) single point in our DFT code, with a search for lower electronic states, 2 runs (180 to 192 atoms): 20 to 21 s each on one H100.", "ωB97M-V single point in our DFT code, with a search for lower electronic states, 2 runs (180 to 192 atoms): 39 to 61 s each on one H100.", "search for a molecule's low forms with the learned potential OrbMol-v2, 3 runs (3 to 45 atoms): 8 to 484 s each on 8 vCPUs (AMD EPYC).", "r²SCAN+rVV10 relaxation of a molecule in our DFT code, with the learned potential OrbMol-v2 choosing the steps, 4 runs (3 to 45 atoms): 14 to 183 s each on 16 vCPUs (AMD EPYC).", "r²SCAN+rVV10 single point of a molecule in our DFT code, with a search for lower electronic states, 2 runs (3 to 12 atoms): 32 to 40 s each on 8 vCPUs (AMD EPYC).", "rev-vdW-DF2 single point of a molecule in our DFT code, with a search for lower electronic states, 2 runs (3 to 12 atoms): 18 to 24 s each on 8 vCPUs (AMD EPYC).", "RPBE single point of a molecule in our DFT code, with a search for lower electronic states, 2 runs (3 to 12 atoms): 11 to 14 s each on 8 vCPUs (AMD EPYC).", "HSE06-D3(BJ) single point of a molecule in our DFT code, with a search for lower electronic states, 2 runs (3 to 12 atoms): 20 to 32 s each on 8 vCPUs (AMD EPYC).", "a run of our DFT code that needed more memory (12 atoms): 41 s on 8 vCPUs (AMD EPYC).", "ωB97M-V single point of a molecule in our DFT code, with a search for lower electronic states (12 atoms): 16 s on one H200.", "r²SCAN+rVV10 single point of a molecule in our DFT code, with a search for lower electronic states, 2 runs (45 atoms): 185 to 188 s each on 16 vCPUs (AMD EPYC 9755, Intel Xeon 6975P-C).", "rev-vdW-DF2 single point of a molecule in our DFT code, with a search for lower electronic states (45 atoms): 99 s on 16 vCPUs (AMD EPYC 9755).", "RPBE single point of a molecule in our DFT code, with a search for lower electronic states (45 atoms): 47 s on 16 vCPUs (AMD EPYC 9755).", "HSE06-D3(BJ) single point of a molecule in our DFT code, with a search for lower electronic states (45 atoms): 279 s on 16 vCPUs (AMD EPYC 9755).", "ωB97M-V single point of a molecule in our DFT code, with a search for lower electronic states (45 atoms): 34 s on one H100.", "HSE06-D3(BJ) single point in our DFT code, with a search for lower electronic states (147 atoms): 492 s on 16 vCPUs (AMD EPYC).", "ωB97M-V single point in our DFT code, with a search for lower electronic states (147 atoms): 3,228 s on 16 vCPUs (AMD EPYC 9755).", "ωB97M-V single point of a molecule in our DFT code, with a search for lower electronic states (3 atoms): 66 s on 8 vCPUs (AMD EPYC).", "r²SCAN+rVV10 single point of the bulk crystal in our DFT code, with a search for lower electronic states (6 atoms): 5 s on 16 vCPUs (Intel Xeon).", "rev-vdW-DF2 single point of the bulk crystal in our DFT code, with a search for lower electronic states (6 atoms): 6 s on 16 vCPUs (AMD EPYC).", "RPBE single point of the bulk crystal in our DFT code, with a search for lower electronic states (6 atoms): 6 s on 16 vCPUs (AMD EPYC).", "HSE06-D3(BJ) single point of the bulk crystal in our DFT code, with a search for lower electronic states (6 atoms): 55 s on 16 vCPUs (Intel Xeon).", "ωB97M-V single point of the bulk crystal in our DFT code, with a search for lower electronic states (6 atoms): 87 s on 16 vCPUs (AMD EPYC)."]}